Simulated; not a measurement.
{"formula": "LiOH", "space_group": "P4/nmm", "property": "lattice thermal conductivity", "of": {"temperature_K": 600}, "method": {"name": "the phonons' Boltzmann equation with three-phonon, four-phonon and isotope scattering, and wave-like tunnelling between branches, on forces from r²SCAN+rVV10", "program": "The DFT code, phono3py 4.13 and FourPhonon 1.3, with our own scripts for the force constants", "known_error": "In our tests near 300 K, some in PBEsol, crystals that were too anharmonic for this method or had imaginary modes came out at 0.3 to 4 times the measured value."}, "notes": ["Wavevectors q are in the reciprocal axes of the conventional cell.", "The remaining notes are on the crystal's structure and ground state.", "A real form can lie above another if it is made at high pressure or temperature. DFT can also misrank two forms, as r²SCAN puts rutile above anatase, and hcp Co above bcc.", "The gap in r²SCAN+rVV10 is typically 20 to 30% too narrow, by our tests."], "caution": "Some of these results are doubtful; see the notes after them.", "values": {"conductivity_W_per_m_K": null}, "structure": {"origin_choice": 2, "cell": {"a": 3.497, "c": 4.17}, "sites": [["Li", "2a", 0.75, 0.25, 0], ["O", "2c", 0.25, 0.25, 0.2028], ["H", "2c", 0.25, 0.25, 0.4332]], "relaxed_in": "r²SCAN+rVV10", "starting_structure": "a measured one from the Crystallography Open Database"}, "ground_state": {"method": "r²SCAN+rVV10", "program": "dft", "energy_above_hull_meV_per_atom": 7, "magnetic_order": "none"}, "notes_on_the_results": {"notes": ["The conductivity isn't settled, since in displacements as large as thermal motion's at 600 K the cubic forces are 40.2% of the harmonic ones, and we trust force constants of the lattice at rest only up to 30%. The fitted force constants give no imaginary phonon.", "The calculation gives its phonons a mean width of 92.4% of their frequencies, counting none as over 100%, which is too wide for the method, whose limit is 8%. That width may be the method's error, since the crystal has stiff bonds, with phonons up to 3835 cm⁻¹, and where such bonds swing, as in a molecular ion, this method can overstate four-phonon scattering. Without four-phonon scattering, whose calculated rates are unsure once they are so high, the mean width would be 7.8%. Much of the heat would pass by tunnelling between modes, which this method overestimates in a crystal of weakly bound layers, chains or molecules. The solution itself came to 3.72 W/(m K), as a mean over directions. That and the figures below may be far off, and count as no values. In our tests, crystals that were too anharmonic mostly came out at 0.4 to 0.9 times their measured conductivities, but CuI at 4 times. The force constants were fitted to the forces in 108 randomly displaced supercells, with Born charges found by perturbation theory with r²SCAN.", "By direction, the solution came to 0.98 W/(m K) in the plane of a and b, and 9.19 along c. The lowest isn't settled, since much of it is tunnelling between modes, which this method overestimates across weakly bound layers or chains.", "The heat capacity is 3.95 MJ/(m³ K). In displacements as large as classical thermal motion's, the cubic forces are 40% of the harmonic ones. The strongest bonds set that figure, which says little of a loosely held atom. Over all the modes, most of which carry little heat, the phonons' widths are on average 92.4% of their frequencies, and would be 7.8% without four-phonon scattering. Four-phonon collisions make 74% of the scattering of those that carry the heat.", "Half of the heat is carried by phonons below 75 cm⁻¹, and nine tenths below 201, in a spectrum that reaches 3835 and whose widest gap runs from 794 to 3822. Half is carried by free paths of over 3.3 nm, in modes that hold 0.31% of the heat capacity. Half is carried by phonons that are faster than 5.0 km/s, and half by those that live longer than 0.81 ps. These medians follow whichever modes still carry the heat, so more scattering can raise them.", "By frequency, in steps of 50 cm⁻¹ from zero, the shares of the heat are 27, 44, 12, 6, 3, 1, 1 and 1%, with 4% above 400. By branch, counted from the lowest at each wavevector, the first 6 carry 9, 39, 45, 1, 0 and 1%, and the other 12 together 5%.", "These are the 8 modes with the largest shares of the heat on this mesh of 1,859 wavevectors, each with its number of equivalent wavevectors, its frequency, speed and lifetime, and their joint share: branch 2 at q = (1/13, 0, 0), ×4, 38 cm⁻¹, 5.1 km/s, 4.7 ps, 8.3%; branch 3 at q = (1/13, 0, 1/11), ×8, 52 cm⁻¹, 6.4 km/s, 1.5 ps, 7.0%; branch 2 at q = (1/13, 0, 1/11), ×8, 39 cm⁻¹, 5.0 km/s, 2.1 ps, 6.1%; branch 3 at q = (1/13, 1/13, 1/11), ×8, 78 cm⁻¹, 7.1 km/s, 0.97 ps, 5.2%; branch 3 at q = (1/13, 0, 0), ×4, 50 cm⁻¹, 6.7 km/s, 1.3 ps, 4.1%; branch 2 at q = (2/13, 0, 1/11), ×8, 75 cm⁻¹, 4.9 km/s, 1.7 ps, 3.8%; branch 3 at q = (1/13, 1/13, 2/11), ×8, 82 cm⁻¹, 6.7 km/s, 0.88 ps, 3.5%; branch 3 at q = (0, 0, 1/11), ×2, 28 cm⁻¹, 3.8 km/s, 6.0 ps, 3.0%. The modes nearest Γ also stand for the longer waves that the mesh misses, so their shares, and those of the lowest frequencies, depend on the mesh. The four-phonon rates are sampled at random, so the lifetime and share of a mode that is scattered mostly that way can be far off.", "It would be 109% higher without four-phonon scattering, the same with one isotope of each element, and the same by relaxation times, which treat every collision as resisting the flow. Tunnelling between modes gives 87% of it, or 3.2 W/(m K), which is left out of the shares of the heat above. In grains of 100 nm, whose walls scatter every phonon, it is 3.68 W/(m K), or 99% as much. That includes 3.2 W/(m K) of tunnelling, which was calculated again with the walls' scattering added to the modes' widths. Of the heat in those grains, tunnelling aside, half is carried below 75 cm⁻¹ and nine tenths below 208, and the lowest three branches carry 92%. Tunnelling isn't calculated again for the mean values without four-phonon scattering and with one isotope of each element, but is held at 3.2 W/(m K).", "By the fitted force constants, the lowest optical mode at Γ is 288 cm⁻¹, moving the atoms mostly perpendicular to c, with 91% of its kinetic energy on O; and the lowest mode of the waves that double the cell, at Z, is 36 cm⁻¹, moving the atoms mostly perpendicular to c, with 68% of its kinetic energy on O and 28% on Li. Under 40 cm⁻¹ the fit can be off by tens of cm⁻¹, and can hide a weak instability. A mode can be low because its atoms are heavy, so these shares needn't show which atom is held most loosely.", "At 600 K its phonons are strongly damped. Heat then also shifts their frequencies, which is left out, and can change the value by a third or more. The widths and the four-phonon share may be too high, and the conductivity too low, since the crystal has stiff bonds, with phonons up to 3835 cm⁻¹, and where such bonds swing, as in a molecular ion, this method can overstate four-phonon scattering. Hydrogen's zero-point motion is large, and its effect on the force constants is left out. In our test, r²SCAN gave LiH 1.5 times its measured conductivity, and NaH 3 times a pressed pellet's.", "In its harmonic spectrum, by frozen waves, a mode at Γ or on the zone's boundary is too soft, beside the calculation's noise, to be sure of its frequency or that it's real.", "The remaining notes are on the crystal's structure and ground state.", "Its volume ends 6% smaller than in the measured structure from which it began. The calculation leaves out thermal and zero-point expansion.", "The crystal lies 7 meV per atom above another structure of this formula, one from our own calculations in space group P4_2/mbc."]}, "run_times": {"this_property": ["Drawing of randomly displaced supercells: 1 s on 4 vCPUs (AMD EPYC).", "r²SCAN+rVV10 single point, 112 runs: from 3 s (18 atoms, 18 k-points) to 11 s (30 atoms, 16 k-points) on 4 vCPUs (AMD EPYC), summing to 12 min.", "r²SCAN DFPT permittivity and Born charges with their ground state (6 atoms, 192 k-points, further k-points of its own for the field's response): 6 s on 4 vCPUs (AMD EPYC).", "phono3py and FourPhonon, phonon Boltzmann transport with three-phonon scattering and randomly sampled four-phonon processes, after a fit of force constants to given forces (6 atoms, 1,859 three-phonon q-points): 8.3 min on 16 vCPUs (Intel Xeon).", "Together these used 3.0 vCPU-hours."]}}